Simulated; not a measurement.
{"formula": "K5La4Si4O16F", "space_group": "I-4", "property": "Seebeck coefficient against doping and temperature", "of": {"carriers": "holes"}, "method": {"name": "Boltzmann equation at a constant relaxation time, on r²SCAN's bands with spin–orbit coupling", "program": "The DFT code and BoltzTraP2 26.3.1", "known_error": "In our only tests with gaps over 1 eV in r²SCAN, on three oxides and TiCoSb, whose gaps reach 2.2 eV, it fell short of all 14 measured coefficients, typically by a third. Our checks add no k-points between the lines that a note describes, so a value can occasionally be off by several times what they show, above all where many bands cross near an edge, as in a supercell."}, "notes": ["Each mass is that of one parabolic band with as many holes and the same conductivity or Seebeck coefficient.", "The values without an axis are for grains of all orientations side by side.", "While one sign of carrier conducts, the coefficient depends on how the relaxation time changes with energy, and not on its length. The second set of values has scattering in proportion to the density of states, which in doped crystals missed measurements by more, nearly always falling short, and sometimes had the wrong sign.", "Doping only moves the Fermi level in the static crystal's bands, which is crude at 10²¹ per cm³. Phonon drag and polarons are left out, and whether the crystal can be so doped or so heated isn't calculated.", "The remaining notes are on the crystal's structure and ground state.", "The gap in r²SCAN is typically 20 to 30% too narrow, by our tests."], "caution": "Some of these results are doubtful; see the notes after them.", "values": {"net_doping_per_cm3": [1e+18, 1e+19, 1e+20, 1e+21], "seebeck_coefficient_microvolt_per_K": {"300 K": [777, 578, 380, 183], "600 K": [844, 645, 447, 250], "900 K": [887, 688, 490, 293]}, "seebeck_coefficient_with_scattering_by_density_of_states_microvolt_per_K": {"300 K": [758, 560, 363, 177], "600 K": [849, 650, 452, 258], "900 K": [890, 691, 493, 296]}, "seebeck_coefficient_by_axis_microvolt_per_K": {"a": {"300 K": [765, 566, 368, 171], "600 K": [819, 621, 422, 224], "900 K": [854, 655, 457, 258]}, "c": {"300 K": [783, 584, 386, 189], "600 K": [854, 655, 457, 261], "900 K": [898, 700, 502, 305]}}, "conductivity_over_relaxation_time_1e18_per_ohm_m_s": {"300 K": [0.0025, 0.025, 0.24, 2.2], "600 K": [0.0016, 0.016, 0.16, 1.5], "900 K": [0.0013, 0.013, 0.13, 1.3]}, "conductivity_over_relaxation_time_by_axis_1e18_per_ohm_m_s": {"a": {"300 K": [0.0013, 0.013, 0.13, 1.1], "600 K": [0.00071, 0.0071, 0.07, 0.65], "900 K": [0.00051, 0.0051, 0.051, 0.48]}, "c": {"300 K": [0.0049, 0.049, 0.48, 4.3], "600 K": [0.0033, 0.033, 0.33, 3.1], "900 K": [0.0029, 0.029, 0.29, 2.8]}}, "fermi_level_below_the_valence_band_top_eV": {"300 K": [-0.19, -0.13, -0.07, 0.0], "600 K": [-0.42, -0.3, -0.18, -0.06], "900 K": [-0.67, -0.49, -0.31, -0.13]}, "conductivity_mass_in_electron_masses": {"300 K": [11, 11, 12, 13], "600 K": [18, 18, 18, 19], "900 K": [22, 22, 22, 22]}, "seebeck_mass_in_electron_masses": {"300 K": [9.0, 9.0, 8.9, 8.3], "600 K": [7.5, 7.5, 7.5, 7.3], "900 K": [7.0, 7.0, 7.0, 6.9]}, "highest_power_factor_over_relaxation_time_1e10_W_per_m_K2_s": {"300 K": 7.2, "600 K": 9.2, "900 K": 11}, "doping_at_that_power_factor_per_cm3": {"300 K": 9e+20, "600 K": 1e+21, "900 K": 1e+21}, "seebeck_coefficient_at_that_power_factor_microvolt_per_K": {"300 K": 193, "600 K": 250, "900 K": 293}, "gap_of_these_bands_eV": 5.52}, "structure": {"cell": {"a": 12.515, "c": 5.537}, "sites": [["K", "2a", 0, 0, 0], ["K", "8g", 0.0928, 0.3971, 0.4996], ["La", "8g", 0.1179, 0.8147, 0.5141], ["Si", "8g", 0.1035, 0.2456, 0.0078], ["O", "8g", 0.0364, 0.2062, 0.245], ["O", "8g", 0.0494, 0.199, 0.7608], ["O", "8g", 0.1149, 0.3758, 0.9963], ["O", "8g", 0.1995, 0.7752, 0.9549], ["F", "2b", 0, 0, 0.5]], "relaxed_in": "r²SCAN", "starting_structure": "a calculated one from the Materials Project"}, "ground_state": {"method": "r²SCAN", "program": "dft", "energy_above_hull_meV_per_atom": 0, "magnetic_order": "none"}, "notes_on_the_results": {"notes": ["The holes are so heavy that they may hop rather than move in bands, which the calculation assumes.", "The bands have a gap of 5.52 eV, against a gap of 5.56 eV without spin–orbit coupling. r²SCAN puts empty f bands too low and filled ones too high, so these results would be unreliable if the narrow f bands of La lay near a band edge, which this calculation doesn't tell.", "Within 0.3 eV of their top, the valence bands have maxima at Γ (one valley), at a point near k = (0.5, 0.5, 0.25) (4 valleys), at a point near k = (0.13, 0.78, 0.26) (2 valleys, in one spin–orbit branch, 0.04 eV lower), at a point near k = (0.99, 0, 0.26) (2 valleys, in one spin–orbit branch, 0.05 eV lower) and further off at other points. Here k is in the reciprocal axes of the conventional cell. Valleys with a barrier of under 15 meV between them count as one. Where the coupling parts the spins, a valley that is named for a point may lie beside it. Where two bands cross, the interpolation can make the crossing look like a valley.", "The sums count the calculated bands' states within 1.2 eV of the band edges, with BoltzTraP2's limit on the Fermi function's argument (fd._FD_XMAX) set to 60. For the second set, our script finds the mean squared velocity at each energy in bins of 0.005 meV, on up to eight randomly shifted k-meshes.", "BoltzTraP2 interpolated the bands from 121 k-points that symmetry leaves distinct, and misses further points near the edges by about 1 meV. The crystal's lattice planes lie up to 8.8 Å apart, so each k-point near a band edge was put on a line of 12 across the zone, at right angles to those planes. As a check, the sums were repeated with lines of half as many, with other random shifts. That changes the given tables of Seebeck coefficients and conductivities by 5% or less, with a coefficient's size taken as at least 86 μV/K and at most 500.", "The highest power factor is sought among the dopings of 10¹⁷ to 10²¹ per cm³ that give the coefficient the carriers' own sign, and leave the Fermi level within 0.5 eV of the gap. At 600 and 900 K it is still rising at one of those limits."]}, "run_times": {"this_property": ["r²SCAN+SOC single point with band energies, 2 runs (30 atoms, 24 k-points): 61 s (bands at 15 k-points) and 81 s (bands at 44 k-points) on 16 vCPUs (Intel Xeon).", "r²SCAN+SOC single point with band energies (30 atoms, 24 k-points, bands at 104 k-points): 5.7 min on 16 vCPUs (Intel Xeon).", "BoltzTraP2, band interpolation and Boltzmann transport, 2 runs (30 atoms, 98 bands): 82 s (52 irreducible k-points) and 91 s (121 irreducible k-points) on 4 vCPUs (AMD EPYC).", "BoltzTraP2, band interpolation and search for valleys (30 atoms, 98 bands, 23 irreducible k-points): 5 s on 4 vCPUs (AMD EPYC).", "Together these used 2.3 vCPU-hours."]}}